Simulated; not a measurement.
{"formula": "InAsS3", "space_group": "Pnma", "property": "large polarons", "method": {"name": "r²SCAN+rVV10, by Fröhlich's model and Feynman's solution of it, from the band masses, the Born charges and the vibrations at Γ, with the response to a field in r²SCAN", "program": "dft", "known_error": "In our tests on six simple semiconductors and halides, the electrons' coupling lay within 20% of the value that follows from measurements in five (listed by Devreese, arXiv:cond-mat/0004497) and was half of it in CuCl (whose measured phonon we took from memory), and holes, edges of d or f bands and compounds of Pb, Bi or Po weren't tested."}, "notes": ["Spin–orbit coupling is left out. Where an edge is made of the levels of In or As, other than s levels, it can change that carrier's mass severalfold, and the other values change with the mass.", "Masses are in electron masses, at the polar phonons' energy from each band edge, and α is the Fröhlich coupling. The model leaves out short-range forces, which can trap a carrier whatever its α.", "Here k is in the reciprocal vectors of the cell that is given.", "The remaining notes are on the crystal's structure and ground state.", "The gap in r²SCAN+rVV10 is typically 20 to 30% too narrow, by our tests."], "caution": "Some of these results are doubtful; see the notes after them.", "structure": {"cell": {"a": 9.501, "b": 3.68, "c": 13.216}, "sites": [["In", "4c", 0.1467, 0.25, 0.0414], ["As", "4c", 0.0479, 0.25, 0.634], ["S", "4c", 0.0011, 0.25, 0.8794], ["S", "4c", 0.1583, 0.25, 0.4807], ["S", "4c", 0.3162, 0.25, 0.2001]], "relaxed_in": "r²SCAN+rVV10", "starting_structure": "a guess, made by putting other elements into another crystal's structure, and relaxing or resizing it with learned potentials"}, "values": {"electron_frohlich_coupling": 1.26, "electron_polaron_binding_meV": 34, "electron_polaron_mass_m_e": 0.56, "hole_frohlich_coupling": null, "hole_polaron_binding_meV": null, "hole_polaron_mass_m_e": null, "mean_longitudinal_polar_phonon_meV": 28}, "ground_state": {"method": "r²SCAN+rVV10", "program": "dft", "energy_above_hull_meV_per_atom": 43, "magnetic_order": "none"}, "notes_on_the_results": {"notes": ["ε∞ is 7.89 and ε₀ is 18.8, and 1/ε∞ − 1/ε₀, as a mean over directions, is 0.0714. The longitudinal polar modes that screen most lie between 18 and 41 meV.", "Electrons, at a point near k = (0.22, 0, 0): the conductivity mass is 0.41, and α uses ⟨√m⟩² = 0.57. Summed over the polar modes, α is 1.26, and with a mean phonon of 27 meV the length √(ħ/2mω) is 15.7 Å. The polaron is bound by 34.4 meV, and its mass is 0.56. With the band's anisotropy, the coupling is taken to add to the polaron's mass as α = 1.70 would in a round band. By direction and band, the masses run from about 0.17 to 1.5 or more, so one mass stands for them only roughly.", "Holes, at a point near k = (0.39, 0.09, 0): the conductivity mass is 0.96, and α uses ⟨√m⟩² = 1.6. Summed over the polar modes, α is 2.17, and with a mean phonon of 26 meV the length √(ħ/2mω) is 9.4 Å. The polaron is bound by 58.5 meV, and its mass is 1.7. With the band's anisotropy, the coupling is taken to add to the polaron's mass as α = 2.75 would in a round band. By direction and band, the masses run from about 0.49 to 7.5 or more, so one mass stands for them only roughly. None of these numbers for the holes counts as a value, since in r²SCAN+rVV10 another valley at Γ, or a flat stretch of the band, lies within 0.05 eV of their edge, and the model leaves that out.", "With so narrow a calculated gap, ε∞ and a light band's mass can be far off, and the polarons' values with them.", "The remaining notes are on the crystal's structure and ground state.", "An estimate puts this formula's other structure higher. It rests on a stored DFT result in the DFT code's r²SCAN, shifted by a fit to the scale of the DFT code's r²SCAN+rVV10. Only the shift depends on a structure that a learned potential relaxed."]}, "run_times": {"this_property": ["r²SCAN+rVV10 finite-difference Γ-point phonons with their ground state (20 atoms, 60 k-points): 2.5 min on 16 vCPUs (AMD EPYC).", "r²SCAN DFPT permittivity and Born charges with their ground state (20 atoms, 60 k-points, further k-points of its own for the field's response): 2.1 min on 16 vCPUs (AMD EPYC).", "r²SCAN+rVV10 single point with band energies, 2 runs (20 atoms, 20 k-points): 22 s (bands at 99 k-points) and 22 s (bands at 197 k-points) on 16 vCPUs (AMD EPYC).", "r²SCAN+rVV10 single point with band energies, 4 runs (20 atoms, 20 k-points): from 10 s (bands at 1 k-point) to 14 s (bands at 4 k-points) on 4 vCPUs (AMD EPYC), summing to 48 s.", "Together these used 89 vCPU-minutes."]}}